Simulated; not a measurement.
{"formula": "La2AuZn3", "space_group": "Fmmm", "property": "plasma frequency and Fermi velocity", "method": {"name": "r²SCAN", "program": "The DFT code and BoltzTraP2 26.3.1", "known_error": "In our tests on 28 metals, its plasma frequencies missed the measured ones by 13% in the median and were mostly too high, most of all in the magnets Fe and FeSn, at 1.7 and 2.6 times the measured."}, "notes": ["BoltzTraP2 interpolated the bands from 2357 irreducible k-points. The sums over the Fermi surface are at 300 K, without spin–orbit coupling. The plasma frequency is Drude's, unscreened. All electrons are taken to have one mean free path λ, which isn't calculated. Correlations that make electrons heavier are left out."], "structure": {"cell": {"a": 7.483, "b": 9.215, "c": 15.991}, "sites": [["La", "8f", 0.25, 0.25, 0.25], ["La", "8g", 0.2397, 0, 0], ["Au", "8i", 0, 0, 0.1685], ["Zn", "8i", 0, 0, 0.3373], ["Zn", "16m", 0, 0.2446, 0.4185]], "relaxed_in": "r²SCAN", "starting_structure": "a calculated one from the Alexandria database"}, "values": {"plasma_frequency_eV": 3.7, "rms_fermi_velocity_1e5_m_per_s": 4.01, "resistivity_times_mean_free_path_1e-16_ohm_m2": 16.0, "lowest_plasma_frequency_eV": 3.59, "highest_plasma_frequency_eV": 3.78, "resistivity_times_mean_free_path_along_best_axis_1e-16_ohm_m2": 15.0, "resistivity_times_mean_free_path_along_worst_axis_1e-16_ohm_m2": 17.5}, "ground_state": {"method": "r²SCAN", "program": "dft", "energy_above_hull_meV_per_atom": 16, "magnetic_order": "none"}, "notes_on_the_results": {"notes": ["The plasma frequency is 3.78 eV along b, 3.75 along c and 3.59 along a, with a root mean square of 3.70. On their own k-mesh, these sums have 0.75 states per eV and atom at the Fermi level.", "The resistivity times λ is 15.0 × 10⁻¹⁶ Ω m² along a, 15.5 along b and 17.5 along c, with a harmonic mean of 16.0."]}, "run_times": {"this_property": ["r²SCAN single point with band energies, 10 runs (12 atoms, 189 k-points): from 13 s (bands at 56 k-points) to 81 s (bands at 1,179 k-points) on 16 vCPUs (AMD EPYC), summing to 7.2 min.", "BoltzTraP2, band interpolation and Boltzmann transport, 5 runs (12 atoms, 9 bands): from 2 s (56 irreducible k-points) to 32 s (2,357 irreducible k-points) on 4 vCPUs (AMD EPYC), summing to 50 s.", "Together these used 2.0 vCPU-hours."]}}